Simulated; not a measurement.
{"formula": "Cr2Te3", "space_group": "R-3", "property": "relaxed structure and formation energy", "method": {"name": "r²SCAN+rVV10", "program": "dft"}, "notes": ["A learned potential took the relaxation's first steps, and DFT finished it. No distortion of lower symmetry was looked for, except any that an order of spins or orbitals brings, so the crystal may be unstable against one.", "The values with spin–orbit coupling rest on a further run, with no atom moved and the spins started along c. All the others leave it out.", "The hull is built from a list of measured and predicted phases of these elements, in the same method. Most of those were relaxed by a learned potential and then loosely by DFT, which in a few left the potential's cell as it was.", "In our tests the cohesive energies of 22 transition metals missed by 0.4 eV per atom on average, and a compound carries its elements' errors in proportion.", "The states at the Fermi level are averaged over about 0.1 eV.", "A label such as Cr1 counts that element's sites, in the structure's order.", "The formation energy is relative to antiferromagnetic bcc Cr and trigonal Te.", "r²SCAN+rVV10 can give a metal moments that are too large, or that the real one lacks, and can choose the wrong order.", "r²SCAN's large moments on Cr made several metals' volumes over 5% too large in our tests."], "structure": {"cell": {"a": 6.859, "c": 18.517}, "sites": [["Cr", "3a", 0, 0, 0], ["Cr", "3b", 0, 0, 0.5], ["Cr", "6c", 0, 0, 0.1721], ["Te", "18f", 0.0013, 0.3395, 0.7518]], "relaxed_in": "r²SCAN+rVV10", "before_relaxation": {"source": "a guess, made by putting other elements into another crystal's structure, and relaxing or resizing it with learned potentials", "space_group": "R-3", "cell": {"a": 6.892, "c": 18.813}, "sites": [["Cr", "3a", 0, 0, 0], ["Cr", "3b", 0, 0, 0.5], ["Cr", "6c", 0, 0, 0.1732], ["Te", "18f", 0.0037, 0.3422, 0.753]]}}, "values": {"formation_energy_eV_per_atom": -0.455, "energy_above_hull_meV_per_atom": 0, "cohesive_energy_eV_per_atom": 3.46, "band_gap_eV": 0.0, "states_at_fermi_level_per_eV_per_atom": 0.22, "unenhanced_sommerfeld_coefficient_mJ_per_K2_per_mol_of_atoms": 0.52, "density_g_per_cm3": 6.43, "volume_Å3_per_atom": 25.15, "magnetic_order": "ferromagnetic", "kind_of_order_is_decided_in_this_method": true, "net_moment_μB_per_formula_unit": 6.05, "formation_energy_with_spin_orbit_eV_per_atom": -0.452, "band_gap_with_spin_orbit_eV": 0.0, "states_at_fermi_level_with_spin_orbit_per_eV_per_atom": 0.22, "dimensions_of_bonding": 3, "is_polar": false, "nearest_neighbours_Å": {"Cr–Te": 2.72}, "neighbours": {"Cr1": "6 Te at 2.76 Å [CrTe₆ octahedron]", "Cr2": "6 Te at 2.73 Å [CrTe₆ octahedron]", "Cr3": "6 Te (3 at 2.72 and 3 at 2.78 Å) [CrTe₆ octahedron, angles 87 to 96°]", "Te": "4 Cr at 2.72 to 2.78 Å"}, "shortest_distances_of_other_pairs_Å": {"Cr–Cr": 3.19}, "lowest_mixture_of_other_formulas": [{"formula": "Cr5Te8", "space_group": "C2/m", "share_of_atoms": 0.65, "formation_energy_eV_per_atom": -0.442, "structure_is_from": "the Materials Project"}, {"formula": "Cr3Te4", "space_group": "C2/m", "share_of_atoms": 0.35, "formation_energy_eV_per_atom": -0.456, "structure_is_from": "the Materials Project"}], "energy_above_that_mixture_meV_per_atom": -8}, "measured": ["Measured on Cr2Te3 (P-31c): density 7 g/cm³.", "Measured on Cr2Te3 (P-31c): net moment 0.8 μB/atom (from magnetisation measurements).", "Measured on CrTe1.5 (alloy, P-31c): saturation moment per atom 0.72 μB (5 K, magnetisation isotherm).", "Measured on Cr2Te3 (P-31c): volume 24.27 Å³/atom (diffraction)."], "notes_on_the_results": {"notes": ["Through its 6 Te, Cr1 shares faces with 2 Cr, and corners with 12 Cr (Cr–Te–Cr 130 to 132°). Through its 6 Te, Cr2 shares edges with 6 Cr, and corners with 6 Cr (Cr–Te–Cr 132°). Through its 6 Te, Cr3 shares a face with 1 Cr, edges with 6 Cr, and corners with 3 Cr (Cr–Te–Cr 130°).", "Another structure of this formula, a measured one (COD 1527084) in space group P-31c, is level with the crystal, and has nearly the same volume.", "The relaxed crystal is itself among the listed phases, one built by analogy with a form of Cr₂Se₃.", "Its electrons could fill whole bands, but these overlap the next by at least 0.72 eV."], "on_the_method": {"known_error": "On compounds with a large volume per atom in our tests, it missed measured formation enthalpies by 0.06 eV per atom and volumes by 1.7% on average. Its competing phases and elements may have used any of our builds. Put on one zero, their energies agreed within 0.13 meV per atom in nine of ten, but about one magnetic run in fifty ended in another state."}}, "run_times": {"relaxation_and_ground_state": ["The learned potential PET-OMat, first guess at the structure, which DFT may not use (10 atoms): 16 s on 4 vCPUs (Intel Xeon).", "r²SCAN+rVV10 single point (10 atoms, 50 k-points, spin-polarised): 20 s on 4 vCPUs (Intel Xeon).", "r²SCAN+rVV10 single point, 13 runs (spin-polarised): from 5 s (10 atoms, 6×6×6 k-mesh, light settings) to 58 s (20 atoms, 196 k-points) on 16 vCPUs, summing to 3.8 min.", "r²SCAN+rVV10 relaxation, 2 runs (spin-polarised): 33 s (10 atoms, 196 k-points, 7 steps) and 51 s (20 atoms, 98 k-points, 6 steps) on 16 vCPUs (Intel Xeon).", "r²SCAN+rVV10 single point with band energies, 3 runs (10 atoms, 7×7×7 k-mesh, spin-polarised): from 12 s (bands at 15 k-points) to 29 s (bands at 33 k-points) on 16 vCPUs, summing to 69 s.", "r²SCAN+rVV10 single point with density of states (10 atoms, 98 k-points, 784-point k-mesh for the density of states, spin-polarised): 15 s on 16 vCPUs (AMD EPYC).", "r²SCAN+rVV10+SOC single point with density of states (10 atoms, 98 k-points, 784-point k-mesh for the density of states): 67 s on 16 vCPUs (Intel Xeon).", "Together these used 2.1 vCPU-hours."]}}